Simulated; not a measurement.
{"formula": "ZrSnS3", "space_group": "Pnma", "property": "spin–orbit splittings at the band edges", "method": {"name": "r²SCAN with spin–orbit coupling", "program": "dft", "known_error": "In our tests on 11 semiconductors with no atom heavier than tellurium, r²SCAN's split-off energies were typically 5% under the measured ones (in Carrier and Wei, arXiv:cond-mat/0403409), while its gaps are usually too narrow, and its spin splittings have had only one test against measurement (Sakano et al., arXiv:1205.3005)."}, "notes": ["The bands, and so the gap, were made self-consistent with spin–orbit coupling, with no atom moved.", "The crystal has an inversion, which with time reversal keeps every level twofold, so no band's spins are split.", "Coordinates of k are in the reciprocal axes of the conventional cell.", "The remaining notes are on the crystal's structure and ground state.", "The gap in r²SCAN+rVV10 is typically 20 to 30% too narrow, by our tests."], "values": {"r²SCAN_gap_without_the_coupling_eV": 1.14, "r²SCAN_gap_with_the_coupling_eV": 1.14, "valence_top_at": "near k = (0.19, 0, 0)", "conduction_bottom_at": "near k = (0.25, 0, 0)", "valence_spin_splitting_meV": 0, "valence_spin_splitting_coefficient_α_eV_Å": 0, "conduction_spin_splitting_meV": 0, "conduction_spin_splitting_coefficient_α_eV_Å": 0}, "measured": ["Measured: band gap 1.16 eV (powder, optical measurement).", "Measured: band gap 1.21 eV (powder, optical measurement)."], "structure": {"cell": {"a": 9.303, "b": 3.728, "c": 13.83}, "sites": [["Zr", "4c", 0.1622, 0.25, 0.0484], ["Sn", "4c", 0.0445, 0.25, 0.6715], ["S", "4c", 0.0113, 0.25, 0.8921], ["S", "4c", 0.1702, 0.25, 0.4928], ["S", "4c", 0.2719, 0.25, 0.2167]], "relaxed_in": "r²SCAN+rVV10", "starting_structure": "a measured one from the Crystallography Open Database"}, "ground_state": {"method": "r²SCAN+rVV10", "program": "dft", "energy_above_hull_meV_per_atom": 0, "magnetic_order": "none"}, "notes_on_the_results": {"notes": ["Without the coupling, neither edge is a threefold level that lies clear of the other bands, so no split-off energy is given."]}, "run_times": {"this_property": ["r²SCAN single point, 2 runs (20 atoms): 8 s (20 k-points) and 48 s (84 k-points) on 4 vCPUs.", "r²SCAN single point with band energies (20 atoms, 20 k-points, bands at 93 k-points): 15 s on 16 vCPUs (AMD EPYC).", "r²SCAN single point with band energies (20 atoms, 20 k-points, bands at 14 k-points): 28 s on 4 vCPUs (Intel Xeon).", "r²SCAN+SOC single point with band energies (20 atoms, 20 k-points, with a search for the band edges over many further k-points): 17 s on 16 vCPUs (AMD EPYC).", "Together these used 14 vCPU-minutes."]}}